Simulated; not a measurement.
{"formula": "C12H18Br2", "space_group": "P2_1/c", "property": "orbital make-up of the electronic states", "method": {"name": "r²SCAN+rVV10, with Löwdin's projections of the states", "program": "our DFT code", "known_error": "In our tests on 61 crystals, our DFT code and VASP agreed within 0.05 eV on a centre and 1 point on a share nine times in ten, but another choice of orbitals often changes a share by 10 to 60% of itself, and typically moves a centre by 0.1 eV, or by 0.3 for an early metal's d and 0.7 for a metal's p."}, "notes": ["Our DFT code projects the states on free atoms' orbitals, made orthogonal by Löwdin's method, and our own script averages over energy, so counts and shares are approximate.", "A shell's centre is the mean energy of the middle 80% of its filled states, over all its element's atoms, and its marks are the means around their 10% and 90% points. Its count includes its share of the bonds, so a formally empty shell has one too.", "Energies are from the valence-band top, and states are counted down to −12 eV, or −17 for C 2p and Br 4p. A shell may have gaps between its marks, so its centre is a mean and needn't be a level. Weight in a distant band can pull a mark far out, and the centre too.", "The shares of the highest filled and the lowest empty state are means over any states that are degenerate with them. Those within 0.3 eV can differ, since a flatter band nearby can outweigh that state.", "The rest of the states lies in shells that aren't named, such as most elements' outer s, or in no orbital, as between the atoms.", "These states are calculated without spin–orbit coupling, which would split Br 4p.", "The remaining notes are on the crystal's structure and ground state.", "In a crystal of molecules, the gap in r²SCAN+rVV10 was typically 35 to 45% narrower than by G₀W₀ in our tests."], "values": {"filled_shells": {"C 2p": {"electrons_per_atom": 3.1, "centre_eV": null, "lower_mark_eV": null, "upper_mark_eV": -0.8}, "H 1s": {"electrons_per_atom": 0.7, "centre_eV": -4.51, "lower_mark_eV": -9.7, "upper_mark_eV": -1.6}, "Br 4p": {"electrons_per_atom": 5.1, "centre_eV": -1.65, "lower_mark_eV": -5.0, "upper_mark_eV": -0.2}}, "shares_within_0.3_eV_of_the_valence_band_top_percent": {"C 2p": 50, "Br 4p": 39, "H 1s": 9, "the rest": 2}, "shares_within_0.3_eV_of_the_conduction_band_bottom_percent": {"C 2p": 38, "Br 4p": 28, "H 1s": 5, "the rest": 30}, "shares_of_the_highest_filled_state_percent": {"C 2p": 52, "Br 4p": 35, "H 1s": 11, "the rest": 2}, "shares_of_the_lowest_empty_state_percent": {"C 2p": 34, "Br 4p": 26, "H 1s": 7, "the rest": 33}}, "structure": {"cell": {"a": 6.194, "b": 13.295, "c": 7.626, "beta": 113.37}, "sites": [["C", "4e", 0.0576, 0.1113, 0.0326], ["C", "4e", 0.1132, 0.5626, 0.3942], ["C", "4e", 0.1217, 0.601, 0.2103], ["C", "4e", 0.1706, 0.0486, 0.9257], ["C", "4e", 0.201, 0.6332, 0.5613], ["C", "4e", 0.2147, 0.1962, 0.1435], ["H", "4e", -0.0318, 0.5743, 0.0877], ["H", "4e", 0.1241, 0.6829, 0.2048], ["H", "4e", 0.1206, 0.252, 0.1912], ["H", "4e", 0.1273, 0.0829, 0.7852], ["H", "4e", 0.2656, 0.7065, 0.5425], ["H", "4e", 0.2788, 0.573, 0.1945], ["H", "4e", 0.2898, 0.2352, 0.0547], ["H", "4e", 0.3616, 0.0561, 1.0013], ["H", "4e", 0.3605, 0.1671, 0.2693], ["Br", "4e", 0.3832, 0.5868, 0.8187]], "relaxed_in": "r²SCAN+rVV10", "starting_structure": "a measured one from the Crystallography Open Database"}, "ground_state": {"method": "r²SCAN+rVV10", "program": "our DFT code", "energy_above_hull_meV_per_atom": 120, "magnetic_order": "none"}, "notes_on_the_results": {"notes": ["Part of C 2p lies far down, among the s bands, which pull its lower mark down to −9.9 eV, and can pull its centre too, which comes out at −4.29 eV, so neither is given as a value.", "The remaining notes are on the crystal's structure and ground state.", "Its volume ends 7% smaller than in the measured structure from which it began. The calculation leaves out thermal and zero-point expansion."]}, "run_times": {"this_property": ["Our DFT code, r²SCAN+rVV10 single point with density of states (64 atoms, 60 k-points, 400-point k-mesh for the density of states): 74 s on 16 vCPUs (AMD EPYC)."]}}